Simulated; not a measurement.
{"formula": "Cd2Nb2O7", "space_group": "Ima2", "property": "effective masses", "method": {"name": "r²SCAN without spin–orbit coupling or phonons, as the bare bands' conductivity masses, averaged over each edge's carriers at 300 K", "program": "The DFT code and BoltzTraP2 26.3.1", "known_error": "In our tests against HSE06 with spin–orbit coupling, r²SCAN's mean masses were 8% off for the electrons of 12 semiconductors and 13% off for the holes of nine, which were mostly too light."}, "notes": ["A carrier's mass is the harmonic mean over directions.", "The distance to the next band is the least at one k-point, among the states within 0.1 eV of the edge.", "Coordinates of k are in the reciprocal axes of the conventional cell.", "The remaining notes are on the crystal's structure and ground state.", "The gap in r²SCAN is typically 20 to 30% too narrow, by our tests."], "structure": {"cell": {"a": 7.332, "b": 10.405, "c": 7.381}, "sites": [["Cd", "4a", 0, 0, 0], ["Cd", "4b", 0.25, 0.2437, 0.2443], ["Nb", "4a", 0, 0, 0.4999], ["Nb", "4b", 0.25, 0.7437, 0.7538], ["O", "4b", 0.25, 0.0668, 0.4789], ["O", "4b", 0.25, 0.1256, 0.9878], ["O", "4b", 0.25, 0.6802, 0.4856], ["O", "8c", 0.0542, 0.6244, 0.7892], ["O", "8c", 0.0589, 0.6268, 0.1746]], "relaxed_in": "r²SCAN", "starting_structure": "a calculated one from the Materials Project"}, "values": {"electron_mass_mₑ": 0.39, "electron_density_of_states_mass_mₑ": 0.38, "effective_density_of_conduction_states_at_300_K_per_cm3": 5.9e+18, "conduction_bottom_at": "Γ", "distance_to_the_next_conduction_band_eV": 0.96, "hole_mass_mₑ": 2.7, "hole_masses_by_direction_mₑ": {"along a": 2.0, "along c": 3.0, "along b": 3.2}, "hole_density_of_states_mass_mₑ": 7.3, "effective_density_of_valence_states_at_300_K_per_cm3": 4.9e+20, "valence_top_at": "near k = (0.46, 0.06, 0.04)", "distance_to_the_next_valence_band_eV": 0.0}, "ground_state": {"method": "r²SCAN", "program": "dft", "energy_above_hull_meV_per_atom": 11, "magnetic_order": "none"}, "run_times": {"this_property": ["r²SCAN single point with band energies, 6 runs (22 atoms, 45 k-points): from 10 s (bands at 29 k-points) to 59 s (bands at 320 k-points) on 16 vCPUs (AMD EPYC), summing to 3.5 min.", "r²SCAN single point with band energies (22 atoms, 45 k-points, bands at 1 k-point): 17 s on 4 vCPUs (AMD EPYC).", "BoltzTraP2, band interpolation and Boltzmann transport (22 atoms, 10 bands, 530 irreducible k-points): 25 s on 4 vCPUs (AMD EPYC).", "Together these used 59 vCPU-minutes."]}}